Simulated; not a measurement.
{"material": "amorphous Al₉₀Si₁₀ oxynitride with 27% N", "nominal_atomic_percent": {"Al": 38.04, "N": 15.59, "O": 42.14, "Si": 4.23}, "how_its_cells_were_made": "The learned potential PET-MAD-S 1.6 cooled 6 melts of about 98 atoms (starting temperature 3500 to 4000 K) at 77 to 87 K/ps, with its pressure corrected to DFT's, to 45% of their starting temperature, and then to 300 K in a few ps. VASP, in r²SCAN+rVV10 without spin, then relaxed each glass's atoms and volume at 0 K. Springs kept the hot anions from pairing. So fast a quench leaves more disorder than a real glass has, and the composition may really crystallise or unmix.", "cell": "Number 6 of 6. One cell's values scatter about the glass's.", "atoms_in_the_cell": {"Al": 38, "N": 16, "O": 41, "Si": 4}, "structure": {"method": "A learned potential's quench, last relaxed in r²SCAN+rVV10 by our DFT code.", "cubic_cell_side_angstrom": 10.232, "positions_angstrom": {"Al": [[7.99, 6.09, 5.32], [7.76, 7.75, 2.73], [9.1, 8.21, 10.07], [5.12, 4.19, 10.01], [4.58, 4.02, 5.8], [4.3, 9.3, 1.3], [9.22, 4.43, 7.07], [6.43, 8.85, 6.49], [1.51, 7.42, 8.94], [1.52, 4.03, 5.16], [0.93, 4.51, 9.67], [8.13, 0.06, 8.3], [3.25, 5.28, 8.16], [0.41, 3.12, 2.32], [10.04, 1.74, 6.79], [5.55, 1.64, 0.25], [2.32, 6.91, 1.6], [9.64, 7.99, 6.87], [4.23, 9.41, 4.45], [6.49, 0.29, 3.34], [5.18, 6.47, 1.69], [2.36, 7.18, 5.85], [1.15, 10.2, 5.19], [5.88, 8.78, 9.49], [8.03, 2.9, 9.18], [8.74, 0.47, 1.12], [2.89, 1.77, 3.47], [7.19, 2.97, 5.0], [5.8, 6.49, 7.64], [5.21, 4.11, 3.0], [1.02, 9.19, 2.01], [10.14, 6.17, 1.57], [9.14, 0.67, 3.68], [0.86, 0.01, 9.25], [0.35, 7.12, 4.27], [7.73, 2.96, 2.07], [3.53, 0.06, 8.77], [2.52, 2.33, 7.53]], "N": [[0.85, 8.34, 5.68], [7.99, 9.61, 2.58], [5.83, 2.81, 6.14], [6.08, 2.81, 9.06], [6.46, 6.89, 5.88], [1.31, 6.22, 0.14], [3.86, 7.69, 4.95], [8.53, 6.73, 0.82], [4.83, 0.03, 10.07], [6.14, 7.05, 3.14], [0.8, 7.41, 2.55], [10.18, 9.6, 0.53], [5.33, 8.25, 7.89], [2.16, 1.33, 9.3], [9.39, 4.61, 9.0], [9.27, 1.92, 2.22]], "O": [[4.06, 2.78, 0.42], [2.88, 0.33, 4.55], [4.84, 9.95, 2.82], [5.28, 7.9, 0.68], [8.61, 2.62, 7.51], [9.75, 0.82, 5.33], [1.55, 1.17, 6.63], [5.6, 4.75, 1.39], [0.34, 3.51, 6.35], [6.49, 1.67, 1.72], [1.37, 3.31, 0.76], [9.25, 6.27, 6.58], [8.18, 8.97, 6.91], [6.59, 0.56, 7.59], [7.54, 1.42, 4.25], [4.85, 5.14, 4.46], [2.94, 3.48, 6.08], [7.83, 3.94, 0.53], [6.92, 3.78, 3.4], [2.15, 3.92, 8.49], [8.14, 4.35, 5.59], [2.67, 8.69, 1.41], [2.26, 6.6, 7.56], [6.9, 5.75, 8.95], [1.46, 5.8, 4.95], [3.61, 6.06, 2.25], [7.65, 9.04, 9.56], [2.46, 1.24, 1.82], [8.81, 6.98, 4.02], [10.06, 7.86, 8.6], [4.16, 5.55, 9.57], [9.95, 4.68, 2.38], [8.21, 1.25, 9.83], [5.88, 9.72, 5.02], [0.57, 10.1, 3.42], [4.62, 5.25, 7.09], [4.12, 1.39, 7.65], [9.86, 0.38, 8.06], [1.5, 2.94, 3.74], [4.28, 2.76, 3.5], [2.2, 9.05, 8.81]], "Si": [[5.72, 1.95, 7.54], [2.54, 2.15, 0.48], [5.29, 6.78, 4.59], [8.15, 5.4, 9.96]]}}, "density": {"method": "The volume that VASP's r²SCAN+rVV10 gave after the learned potential's quench.", "known_error": "It was 4% from the measured density (root mean square) in 45 oxide glasses and dense films.", "g_per_cm3": 3.13}, "thermal_conductivity": {"method": "Calculated by the harmonic theory of Allen and Feldman, in r²SCAN+rVV10 without spin, by our plane-wave PAW DFT code. That relaxed the cell's atoms again at its volume, to 0.003 eV/Å, and found its force constants by perturbation theory, at 500 eV and Γ. They were interpolated to 4×4×4 wavevectors, with the long-ranged forces of the Born charges. A mode's diffusivity sums its couplings to the others by the heat flux, and we gave that sum's delta function a Gaussian's standard deviation of 1.6 meV, which is four spacings of the lower half of the modes. The modes have Bose–Einstein statistics, and the structure is frozen at every temperature. Anharmonicity, the long free paths of sound waves, any electrons' heat and a film's interfaces are left out.", "known_error": "It usually reads low, and it failed its check on films. For about 55 bulk oxide glasses at room temperature, it gave a median 0.8 of the measured value, and 0.65 to 1.1 for eight in ten. About a quarter of those were measured as diffusivities, which we multiplied by our own heat capacities. For 19 oxide and nitride films the median was 0.8 too, but that range was 0.5 to 1.6, and it predicted the changes between one laboratory's films no better than assuming none. In–Zn and In–Ga–Zn oxides read 0.45 to 0.75, and no oxide of Hf or Zr could be checked. Other temperatures are nearly unchecked, and the cold values can be much lower still, as Si₃N₄'s was at 100 K.", "cautions": ["Some of these results are doubtful; see the notes after them."], "at_300_k_w_per_m_k": 1.58, "along_x_y_and_z_at_300_k_w_per_m_k": [1.67, 1.55, 1.52], "by_temperature_w_per_m_k": {"100 K": 0.589, "150 K": 0.951, "200 K": 1.23, "250 K": 1.43, "300 K": 1.58, "400 K": 1.77, "500 K": 1.88, "600 K": 1.95}, "notes_on_the_results": {"cautions": ["In this cell, halving or doubling the Gaussian changes the value at 100 K by 13%."]}}, "dielectric_response": {"method": "Perturbation theory in r²SCAN+rVV10 by our DFT code, on a shifted 2×2×2 mesh, with the ions' part from the harmonic modes at Γ. One soft mode can dominate that part in a cell.", "known_error": "These weren't themselves checked against measurements. In 356 oxide cells both constants were a median 2% above those of a method in VASP, whose static constant erred by about 25% against measured oxides. That one was 1.6 to 1.8 times too high for five of nine films with much La or Zr, and only 0.4 to 0.6 of the four highest measured constants, those of Nb₂O₅, SrTa₂O₆, LaLuO₃ and a bismuth borate.", "electronic_dielectric_constant": 3.22, "static_dielectric_constant": 9.38, "mean_born_charges_e": {"Al": 2.72, "N": -2.24, "O": -1.96, "Si": 3.14}}, "run_times": ["r²SCAN+rVV10 relaxation, perturbation theory with a field and Allen–Feldman sums in our DFT code (99 atoms): 357 s on 16 vCPUs (AMD EPYC)."]}